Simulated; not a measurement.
{"formula": "NaP5", "space_group": "Pnma", "property": "orbital make-up of the electronic states", "method": {"name": "r²SCAN, with Löwdin's projections of the states", "program": "our DFT code", "known_error": "In our tests on 61 crystals, our DFT code and VASP agreed within 0.05 eV on a centre and 1 point on a share nine times in ten, but another choice of orbitals often changes a share by 10 to 60% of itself, and typically moves a centre by 0.1 eV, or by 0.3 for an early metal's d and 0.7 for a metal's p."}, "notes": ["Our DFT code projects the states on free atoms' orbitals, made orthogonal by Löwdin's method, and our own script averages over energy, so counts and shares are approximate.", "A shell's centre is the mean energy of the middle 80% of its filled states, over all its element's atoms, and its marks are the means around their 10% and 90% points. Its count includes its share of the bonds, so a formally empty shell has one too.", "Energies are from the valence-band top, and states are counted down to −17 eV. A shell may have gaps between its marks, so its centre is a mean and needn't be a level. Weight in a distant band can pull a mark far out, and the centre too.", "The shares of the highest filled and the lowest empty state are means over any states that are degenerate with them. Those within 0.3 eV can differ, since a flatter band nearby can outweigh that state.", "The rest of the states lies in shells that aren't named, such as most elements' outer s, or in no orbital, as between the atoms. Most metals' empty p shells aren't projected on, so their neighbours' counts and shares take in part of that weight.", "The remaining notes are on the crystal's structure and ground state.", "The measured crystal that matches it was made under high pressure, and may be only metastable at normal pressure.", "The gap in r²SCAN is typically 20 to 30% too narrow, by our tests."], "structure": {"cell": {"a": 10.988, "b": 6.54, "c": 7.042}, "sites": [["Na", "4c", 0.0745, 0.25, 0.0948], ["P", "4c", 0.1898, 0.25, 0.479], ["P", "4c", 0.3136, 0.25, 0.9336], ["P", "4c", 0.36, 0.25, 0.6329], ["P", "8d", 0.0827, 0.513, 0.5919]], "relaxed_in": "r²SCAN", "starting_structure": "a measured one from the Crystallography Open Database"}, "values": {"filled_shells": {"P 3p": {"electrons_per_atom": 3.4, "centre_eV": -3.66, "lower_mark_eV": -9.8, "upper_mark_eV": -0.7}}, "shares_within_0.3_eV_of_the_valence_band_top_percent": {"P 3p": 93, "the rest": 7}, "shares_within_0.3_eV_of_the_conduction_band_bottom_percent": {"P 3p": 71, "the rest": 29}, "shares_of_the_highest_filled_state_percent": {"P 3p": 96, "the rest": 4}, "shares_of_the_lowest_empty_state_percent": {"P 3p": 68, "the rest": 32}}, "ground_state": {"method": "r²SCAN", "program": "our DFT code", "energy_above_hull_meV_per_atom": 10, "magnetic_order": "none"}, "run_times": {"this_property": ["Our DFT code, r²SCAN single point with density of states (24 atoms, 48 k-points, 360-point k-mesh for the density of states): 26 s on 16 vCPUs (AMD EPYC)."]}}